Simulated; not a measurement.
{"formula": "PdAu5Zn4", "space_group": "P4/mmm", "property": "plasma frequency and Fermi velocity", "method": {"name": "r²SCAN", "program": "The DFT code and BoltzTraP2 26.3.1", "known_error": "In our tests on 28 metals, its plasma frequencies missed the measured ones by 13% in the median and were mostly too high, most of all in the magnets Fe and FeSn, at 1.7 and 2.6 times the measured."}, "notes": ["BoltzTraP2 interpolated the bands from 2079 irreducible k-points. The sums over the Fermi surface are at 300 K, without spin–orbit coupling. The plasma frequency is Drude's, unscreened. All electrons are taken to have one mean free path λ, which isn't calculated. Correlations that make electrons heavier are left out."], "values": {"plasma_frequency_eV": 7.89, "rms_fermi_velocity_1e5_m_per_s": 11.6, "resistivity_times_mean_free_path_1e-16_ohm_m2": 9.56, "lowest_plasma_frequency_eV": 7.43, "highest_plasma_frequency_eV": 8.1, "resistivity_times_mean_free_path_along_best_axis_1e-16_ohm_m2": 8.87, "resistivity_times_mean_free_path_along_worst_axis_1e-16_ohm_m2": 11.3}, "structure": {"cell": {"a": 3.152, "c": 15.802}, "sites": [["Pd", "1a", 0, 0, 0], ["Au", "1d", 0.5, 0.5, 0.5], ["Au", "2h", 0.5, 0.5, 0.1076], ["Au", "2h", 0.5, 0.5, 0.3019], ["Zn", "2g", 0, 0, 0.1999], ["Zn", "2g", 0, 0, 0.4009]], "relaxed_in": "r²SCAN", "starting_structure": "a calculated one from the Alexandria database"}, "ground_state": {"method": "r²SCAN", "program": "dft", "energy_above_hull_meV_per_atom": 56, "magnetic_order": "none"}, "notes_on_the_results": {"notes": ["The plasma frequency is 8.10 eV in the ab plane and 7.43 along c, with a root mean square of 7.89. On their own k-mesh, these sums have 0.28 states per eV and atom at the Fermi level.", "The resistivity times λ is 8.87 × 10⁻¹⁶ Ω m² in the ab plane and 11.3 along c, with a harmonic mean of 9.56."]}, "run_times": {"this_property": ["r²SCAN single point with band energies (10 atoms, 324 k-points, bands at 63 k-points): 33 s on 4 vCPUs (Intel Xeon).", "r²SCAN single point with band energies, 9 runs (10 atoms, 324 k-points): from 11 s (bands at 330 k-points) to 70 s (bands at 320 k-points) on 16 vCPUs, summing to 4.6 min.", "BoltzTraP2, band interpolation and Boltzmann transport, 5 runs (10 atoms, 8 bands): from 21 s (63 irreducible k-points) to 68 s (2,079 irreducible k-points) on 4 vCPUs (AMD EPYC), summing to 2.8 min.", "Together these used 87 vCPU-minutes."]}}